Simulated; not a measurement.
{"property": "core-level binding energies and their shifts (XPS)", "surface": "fluorinated wurtzite ZnO(0001), with 5.6 bridging F per nm²", "species": "The face's own top atoms, with nothing added.", "structure_from": "r²SCAN+rVV10 in our DFT code relaxed it.", "series": ["Core levels of F-ended (0001) faces of semiconductors, changing the compound"], "slab": "The slab was cut from the bulk crystal, with 4 bilayers, of which the lowest 2 are held. It has one F for every two top Zn, at places that were sought with the learned potential PET-MAD and ranked in r²SCAN+rVV10. Its back has H on half of the O, which fills its bands. Here its cell has 6 H, 48 O, 48 Zn and 6 F in all, on 1.08 nm². The slab is undoped, so the field of the crystal's spontaneous polarisation isn't screened by carriers.", "definition": "A binding energy is the energy that takes one electron out of that atom's core shell, with the other electrons relaxed and the nuclei held, as in the main line of an X-ray photoelectron spectrum (XPS). It counts from the clean face's vacuum level, with the substrate's own lines held where they are on the clean face, as spectra are aligned in practice. A measured spectrum counts from the sample's Fermi level, and so lies several eV lower, so it's the distances between the lines here, the substrate's included, that compare with one. A shift is this line less the other, so that a positive one is a higher binding energy. Its initial-state part is the change in the depth of the shell's Kohn–Sham level without a hole, and its final-state part is the rest, which is negative where the hole is better screened. Satellites, multiplets and vibrations are left out.", "method": "Plane-wave PAW DFT in VASP 6.6.1, in r²SCAN, HSE06 and PBEsol, all on that one structure, with a cutoff of 450 eV, real-space projectors, Gaussian smearing of 0.05 eV, the Γ point, and the Coulomb kernel cut off across the vacuum. The PAW files are H, O, Zn and F. Each energy is the difference of two self-consistent total energies, with and without the hole (ΔSCF). The hole is spherical and has no spin, and the rest of the core is frozen. The runs have no spin. The electron leaves the slab. Our own classical correction turns the thin slab, with a hole in every cell, into a thick solid with one hole. It treats the hole as a charge in a layered dielectric (after Komsa and Pasquarello, Phys. Rev. Lett. 110, 095505, 2013), whose permittivity is the slab's own answer to a field in r²SCAN. With a hole the bands' fillings are held, with few or no empty bands, so VASP's warnings of too few bands and of their order are expected. The energy is minimised until a step gains under 3 meV, or for at most 16 steps (twice, if those still gain over 30), in PBEsol from the ground state's orbitals, and then in each other functional from the last one's. That aims at the state which grows out of the ground state, though where the hole pulls an empty level down, electrons can drift into it. Charges are Bader's, from critic2, and count the hole's own. They're only a rough guide to a shift, since a hole makes its atom's basin swell, and the border between two atoms of one element moves easily. A bond here is a distance within about 0.4 Å of the sum of two covalent radii.", "scale": "The calculation gives only differences, so each functional is made to match one measured line of each element, which no shift depends on: F 1s at 694.31 eV in HF gas (as given by Beach, 1985); Zn 2p3/2 at 1021.8 eV from the Fermi level in zinc (as given by the X-Ray Data Booklet), with HSE06 made to match r²SCAN on ZnMe2 gas instead; O 1s at 539.9 eV in H2O gas (as given by Ozaki et al., 2016). ", "known_errors": "Our lab check was on OH, water and small molecules on oxides, half of them on TiO₂. r²SCAN missed 14 measured shifts between two lines of one element in one sample by 0.30 eV on average, or 11% of their mean size (HSE06 by 0.31 eV and PBEsol by 0.29 eV), and by 1.1 at most, and had the right sign in 14 of the 14 of 0.2 eV or more. It missed 4 distances between lines of unlike elements by 0.34 eV on average, or 0.16% (HSE06 by 0.26 eV and PBEsol by 0.53 eV), and by 0.5 at most. That met our own marks. It had no case like this one, with such a species on this sort of substrate, so these values' errors may be larger. The scale of Zn is set in a metallic crystal, and carries over to other materials less well. On such scales r²SCAN's binding energies of gases were off from measurements by -0.1 to +0.1 eV for Sn, -1.2 to -0.3 eV for Ti, -1.1 to -0.3 eV for Cr, +0.3 to +0.4 eV for Fe and +0.2 to +0.9 eV for Co (at most 0.3%), and no other element was tested. A distance between such a line and another element's has that error too, and shifts between like compounds should be surer. On the molecules by which we chose the PAW files, r²SCAN's shifts differed on average from those of all-electron PySCF, whose whole core relaxes, by 0.03 eV for F (3%; 8 molecules; 0.01 eV in the final-state part alone), 0.14 eV for Zn (6%; 3 molecules; 0.29 eV in the final-state part alone) and 0.03 eV for O (2%; 8 molecules; 0.05 eV in the final-state part alone). In tests on a few insulators and semiconductors, a line moved by 0.03 eV on average and 0.16 at most with the holes twice as far apart, at the same coverage (21 holes, in PBEsol); by 0.03 eV on average and 0.10 at most with a thicker slab (9 holes, in PBEsol); by 0.01 eV on average and 0.08 at most with a finer k-mesh (15 holes, in PBEsol); by 0.03 eV on average and 0.13 at most with a cutoff of 600 eV and exact projectors (9 holes, in r²SCAN). Between our thin slabs of one compound, the distance of the substrate's own lines from each other varies by up to about 0.4 eV (0.7 in SrTiO₃). A line also depends on its structure: bonds 0.02 Å shorter moved one molecule's Hf 4f by 0.22 eV.", "substrate": {"about": "Its own lines are of a hole on one atom near the clean slab's middle, which is only 5 Å under its outermost atoms, moved by their initial-state shifts to the mean of that element's atoms there.", "doubt": "This polar slab has a field of its own, which tilted the inner levels by about 0.14 eV a bilayer in a PBEsol test of one ending. That lowers the top's lines against the substrate's own by roughly 0.2 eV, which isn't taken out, and can be most of a shift.", "binding_energy_eV": {"Zn 2p3/2": {"r²SCAN": 1026.73, "HSE06": 1026.78, "PBEsol": 1026.69}, "O 1s": {"r²SCAN": 535.95, "HSE06": 535.85, "PBEsol": 536.15}}, "standard_deviation_of_those_atoms'_levels_in_r²SCAN_eV": {"Zn": 0.12, "O": 0.07}, "electronic_permittivity_in_the_slab's_middle_in_r²SCAN": 4.5}, "lines": [{"line": "F 1s", "atom": "F1", "which_is": "F bonded to 3 Zn", "atoms_like_it_with_itself": 6, "bond_lengths_ang": {"Zn": [2.07, 2.18, 2.18]}, "height_over_the_clean_face's_outermost_heavy_atom_ang": 0.0, "binding_energy_eV": {"r²SCAN": 689.44, "HSE06": 689.35, "PBEsol": 689.44}, "in_r²SCAN": {"bader_charge_without_and_with_the_hole_e": [-0.78, -0.04], "correction_for_the_hole's_images_already_included_eV": 2.86}}, {"line": "Zn 2p3/2", "atom": "Zn2", "which_is": "Zn bonded to 3 O and 2 F", "atoms_like_it_with_itself": 6, "bond_lengths_ang": {"O": [1.98, 2.04, 2.04], "F": [2.18, 2.18]}, "height_over_the_clean_face's_outermost_heavy_atom_ang": -1.1, "binding_energy_eV": {"r²SCAN": 1027.23, "HSE06": 1027.36, "PBEsol": 1027.09}, "shifts": [{"from": "the substrate's own line", "eV": {"r²SCAN": 0.5, "HSE06": 0.58, "PBEsol": 0.39}, "initial-state_part_in_r²SCAN_eV": -0.03, "final-state_part_in_r²SCAN_eV": 0.53}], "in_r²SCAN": {"bader_charge_without_and_with_the_hole_e": [1.36, 1.94], "correction_for_the_hole's_images_already_included_eV": 2.71}}, {"line": "O 1s", "atom": "O3", "which_is": "O bonded to 4 Zn", "atoms_like_it_with_itself": 6, "bond_lengths_ang": {"Zn": [1.93, 1.93, 1.93, 1.98]}, "height_over_the_clean_face's_outermost_heavy_atom_ang": -2.0, "binding_energy_eV": {"r²SCAN": 535.78, "HSE06": 535.7, "PBEsol": 535.97}, "shifts": [{"from": "the substrate's own line", "eV": {"r²SCAN": -0.17, "HSE06": -0.15, "PBEsol": -0.18}, "initial-state_part_in_r²SCAN_eV": -0.42, "final-state_part_in_r²SCAN_eV": 0.25}], "in_r²SCAN": {"bader_charge_without_and_with_the_hole_e": [-1.27, -0.8], "correction_for_the_hole's_images_already_included_eV": 2.66}}, {"line": "O 1s", "atom": "O4", "which_is": "O bonded to 4 Zn", "atoms_like_it_with_itself": 6, "bond_lengths_ang": {"Zn": [1.94, 2.01, 2.04, 2.04]}, "height_over_the_clean_face's_outermost_heavy_atom_ang": -1.7, "binding_energy_eV": {"r²SCAN": 535.98, "HSE06": 535.91, "PBEsol": 536.16}, "shifts": [{"from": "the substrate's own line", "eV": {"r²SCAN": 0.03, "HSE06": 0.06, "PBEsol": 0.01}, "initial-state_part_in_r²SCAN_eV": 0.04, "final-state_part_in_r²SCAN_eV": -0.01}], "in_r²SCAN": {"bader_charge_without_and_with_the_hole_e": [-1.25, -0.8], "correction_for_the_hole's_images_already_included_eV": 2.67}}, {"line": "Zn 2p3/2", "atom": "Zn5", "which_is": "Zn bonded to 3 O and F", "atoms_like_it_with_itself": 6, "bond_lengths_ang": {"O": [1.93, 1.93, 1.94], "F": [2.07]}, "height_over_the_clean_face's_outermost_heavy_atom_ang": -1.3, "binding_energy_eV": {"r²SCAN": 1027.05, "HSE06": 1027.17, "PBEsol": 1026.96}, "shifts": [{"from": "the substrate's own line", "eV": {"r²SCAN": 0.32, "HSE06": 0.39, "PBEsol": 0.27}, "initial-state_part_in_r²SCAN_eV": 0.02, "final-state_part_in_r²SCAN_eV": 0.3}], "in_r²SCAN": {"bader_charge_without_and_with_the_hole_e": [1.3, 1.89], "correction_for_the_hole's_images_already_included_eV": 2.69}}], "agreement_of_the_functionals": {"shifts_whose_sign_they_agree_on": 3, "shifts_whose_sign_they_disagree_on": 0, "other_shifts_within_0.1_eV_of_zero_in_one_or_more": 1, "their_mean_span": "0.10 eV, or 38% of the shifts' mean size"}, "structure": {"about": "In Å, with z along the outward normal. The atoms with lines are numbered, and the slab's nearest atoms follow.", "cell_ang": [[11.174, 0.0, 0.0], [-5.587, 9.677, 0.0], [0.0, 0.0, 21.0]], "atoms": ["F1 0.00 0.00 0.00", "Zn2 -4.61 -1.61 -1.09", "O3 -0.77 -4.84 -2.02", "O4 -3.49 -3.23 -1.67", "Zn5 -1.58 -3.23 -1.33", "Zn -0.74 -4.84 -3.95", "O -0.77 -1.61 -2.02", "Zn -1.58 -6.45 -1.33", "O -6.36 -1.61 -2.02", "Zn 0.98 -4.84 -1.09", "Zn -3.51 -3.23 -3.68", "O -3.49 0.00 -1.67", "Zn -4.61 -4.84 -1.09", "Zn -1.58 0.00 -1.33", "F 0.00 -3.23 0.00", "Zn 0.98 -1.62 -1.09", "Zn 0.98 1.61 -1.09", "F -5.59 -3.23 0.00", "F -5.58 0.00 0.00", "O -9.08 0.00 -1.67", "O -0.77 1.61 -2.02", "F 0.00 -6.45 0.00", "Zn -7.17 -3.23 -1.33", "Zn -7.17 0.00 -1.33", "O 1.18 -4.84 -4.40", "O -1.71 -6.45 -4.50", "O -1.71 -3.22 -4.50", "Zn -0.74 -1.61 -3.95", "O -3.49 -6.45 -1.67"]}, "run_times": ["the ground state of a slab in VASP, in PBEsol and then r²SCAN and then HSE06, with its answer to a field (108 atoms): 2,412 s on 16 vCPUs (AMD EPYC).", "a core hole of a slab in VASP, in PBEsol and then r²SCAN and then HSE06, 7 runs (108 atoms): 779 to 1,483 s each on 16 vCPUs (AMD EPYC, Intel Xeon)."]}